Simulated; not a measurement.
{"formula": "La3PTe2", "space_group": "Immm", "property": "Bader charges", "method": {"name": "r²SCAN+rVV10, with Bader's analysis of the density", "program": "our DFT code", "known_error": "In our tests on over 100 crystals, our DFT code's and VASP's mean charges of an element differed by 0.01 e in the median, and by about 0.3 e at most, in perchlorates, where our DFT code's match a calculation with all the electrons."}, "notes": ["A Bader charge is not an oxidation state: in a salt it's usually smaller, and in an alloy it also counts how the atoms share the space.", "Our own script averages the atoms' charges, and gives any maximum of the density on a bond between two like atoms of a non-metal or metalloid to those atoms.", "Electrons between the atoms, as in an electride, count as an atom's unless the density has a maximum there.", "The values leave out spin–orbit coupling."], "structure": {"cell": {"a": 4.386, "b": 6.32, "c": 13.681}, "sites": [["La", "2a", 0, 0, 0], ["La", "4i", 0, 0, 0.355], ["P", "2d", 0.5, 0, 0.5], ["Te", "4j", 0.5, 0, 0.1737]], "relaxed_in": "r²SCAN+rVV10", "starting_structure": "a guess, made by putting other elements into a known structure and scaling its cell"}, "values": {"mean_charges_e": {"La": 1.56, "P": -1.91, "Te": -1.38}, "mean_basin_volumes_Å3": {"La": 24.0, "P": 34.5, "Te": 41.6}}, "ground_state": {"method": "r²SCAN+rVV10", "program": "our DFT code", "energy_above_hull_meV_per_atom": 23, "magnetic_order": "none"}, "notes_on_the_results": {"notes": ["The remaining notes are on the crystal's structure and ground state.", "Another structure of this formula, one from Alexandria in space group C2/m, lies 22 meV per atom below the crystal."]}, "run_times": {"this_property": ["Our DFT code, r²SCAN+rVV10 single point with Bader charges (6 atoms, 480 k-points): 45 s on 4 vCPUs (Intel Xeon)."]}}